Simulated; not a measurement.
{"property": "binding energies and charge levels of a defect pair", "host": "β-Si₃N₄", "formula": "Si3N4", "space_group": "P6_3/m", "defect": "P on a site of Si next to Si on a site of N", "symbol": "P_Si–Si_N", "method": "The defects' values and the gaps are calculated by DFT, and not measured. The main ones are the hybrid HSE06's, with PBE0's and r²SCAN's beside them where those were obtained. The program is the DFT code, a plane-wave PAW code, at 420 eV, with one mean-value k-point in each supercell. In every functional the cell is held at r²SCAN's lattice, and the host's sites and the distances between them are r²SCAN's. At each charge r²SCAN relaxed many starts in the small cell (sites, bonds made or broken, spins and random moves), and the best of those in the main cell. HSE06 then relaxed the best few at the charges that might be stable, with further starts where a carrier might settle on one atom. PBE0, whose gap is wider, relaxed HSE06's lowest states again. Charged cells have Kumagai and Oba's correction (Phys. Rev. B 89, 195205), by our own code, with the static permittivity. Band edges are the perfect crystal's in the same functional, a hybrid's from a coarse mesh plus r²SCAN's change to a fine one, and they aren't shifted to the measured gap. As a check of the size, r²SCAN's lowest structures were relaxed again in the large cell. There is no spin–orbit coupling, dispersion term or vibrational energy. Each run's spin is collinear and fixed. Open shells with no net spin were tried only on dangling bonds in a covalent crystal, or where some moments had turned over by themselves. Holes on separate anions were mostly tried only with parallel spins, so their net spin is undecided.", "known_error": "Against 60 measured levels of pairs, most of them in Si and none a deep one in an oxide, this method's HSE06 missed by 0.09 eV on average and by at most 0.42, so close levels or spins may be in the wrong order, and 14 of the 60 came out metastable or at or beyond a band's edge. Against 18 measured binding energies HSE06 missed by 0.21 eV on average and by at most 0.74, nearly always binding too strongly. Other functionals' values weren't checked against measurements. Levels in wide-gap oxides and nitrides are probably less sure, since they move with the share of exact exchange. The large cell moved about 95% of r²SCAN's levels and bindings by 0.09 eV or less, though it tends to move a layered host's further. Searching 61 defects again, with three times the random moves, found a lower state in HSE06 for 5 of them, by 0.2 to 0.5 eV, and at 7 of 183 stable charges.", "definitions": "The two parts are nearest neighbours of their kinds of site, and an interstitial lies beside its partner or on an atom beside it. A binding energy is the separate parts' energy less the pair's, so it's positive where they attract. At a fixed charge the parts share it in the cheapest way that their counted states allow, which may leave a hole (h⁺) or an electron (e⁻) to the crystal. At a given Fermi level each has its own stable charge, and electrons come and go at that level. A neutral defect is the lowest of its neutral state and its charged ones with their carriers given to the crystal, at the band's edge or self-trapped. Each charge has the lowest sites, shape and spin that were found for it, so a level may join states on unlike sites. Levels are thermodynamic. Stable charges, structures and unlabelled values are HSE06's. A level at or just beyond an edge is of a localised state, and may lie inside the real gap, above all where HSE06's is too narrow. Another functional's values are for the same charges, from its own valence band, and may lie outside its own gap. They're left out where no such state was obtained in it, or its lowest isn't counted. A state isn't counted if a carrier has over 30% of its weight spread on the far half of the atoms, so shallow, hydrogen-like levels are missing, and such a donor or acceptor shows as charged across the gap. Nor is one in which the host breaks down at an extreme charge, by joining its anions with more holes than the parts bring or by further atoms leaving their sites, though most that have a milder charge's shape do count, as do most pairs with v_O at +2. Such states weren't searched in full. A state's energy is its cell's less the perfect cell's, with its electrons exchanged at the valence band's top and no reservoir for its atoms. Its nearest atoms are in Å from its middle. An atom's moment is the spin in its share of the cell, which can be a neighbour's dangling bond's. A small v is a vacancy.", "notes_with_values_in_HSE06_unless_they_name_another_method": ["Some of these results are doubtful; see the notes after them."], "band_gap_eV": {"HSE06": 5.78, "PBE0": 6.54, "r2SCAN": 4.99}, "binding_energies": {"at_fixed_charge": [{"reaction": "P_Si(+1) + Si_N(+1) → P_Si–Si_N(+2)", "binding_eV": {"HSE06": 0.38, "PBE0": 0.38}}, {"reaction": "P_Si(+1) + Si_N(-1) → P_Si–Si_N(0)", "doubt": "Undecided, since in HSE06 it would move by +3.1 eV with the rearranged states that aren't counted.", "binding_eV": {"HSE06": 2.82, "PBE0": 2.83, "r2SCAN": 2.89, "r2SCAN_in_the_large_cell": 2.8}}, {"reaction": "P_Si(0) + Si_N(-1) → P_Si–Si_N(-1)", "doubt": "Undecided, since in HSE06 it would move by +0.3 eV with the rearranged states that aren't counted.", "binding_eV": {"HSE06": 5.01, "r2SCAN": 5.1}}, {"reaction": "P_Si(-1) + Si_N(-1) → P_Si–Si_N(-2)", "binding_eV": {"HSE06": 3.42, "PBE0": 3.41, "r2SCAN": 3.47, "r2SCAN_in_the_large_cell": 3.46}}, {"reaction": "P_Si(-2) + Si_N(-1) → P_Si–Si_N(-3)", "binding_eV": {"HSE06": 3.36, "PBE0": 3.34, "r2SCAN": 3.39, "r2SCAN_in_the_large_cell": 3.44}}, {"reaction": "P_Si(-3) + Si_N(-1) → P_Si–Si_N(-4)", "doubt": "Undecided, since in HSE06 it would move by +0.3 eV with the rearranged states that aren't counted.", "binding_eV": {"HSE06": 2.69, "PBE0": 2.66, "r2SCAN": 2.72, "r2SCAN_in_the_large_cell": 2.78}}], "by_fermi_level_in_HSE06": [{"fermi_level": "the valence band's top", "reaction": "P_Si(+1) + Si_N(+2) + e⁻ → P_Si–Si_N(+2)", "binding_eV": {"HSE06": 0.16}}, {"fermi_level": "mid-gap", "reaction": "P_Si(+1) + Si_N(+1) + 3 e⁻ → P_Si–Si_N(-1)", "doubt": "Undecided, since in HSE06 it would move by +2.7 eV with the rearranged states that aren't counted.", "binding_eV": {"HSE06": 2.48}}, {"fermi_level": "the conduction band's bottom", "reaction": "P_Si(-3) + Si_N(-1) → P_Si–Si_N(-4)", "doubt": "Undecided, since in HSE06 it would move by +0.3 eV with the rearranged states that aren't counted.", "binding_eV": {"HSE06": 2.69}}], "between_neutral_defects_in_HSE06": {"doubt": "Undecided, since in HSE06 it would move by +3.1 eV with the rearranged states that aren't counted.", "binding_eV": {"HSE06": 4.76}, "with_their_carriers_in_the_crystal": []}}, "stable_charges_in_HSE06": [2, 0, -1, -2, -3, -4], "charge_transition_levels": [{"transition": "(+2/0)", "above_valence_band_eV": {"HSE06": 2.01, "PBE0": 2.39}, "below_conduction_band_in_HSE06_eV": 3.76}, {"transition": "(0/-1)", "above_valence_band_eV": {"HSE06": 2.54, "PBE0": 2.94, "r2SCAN": 1.79, "r2SCAN_in_the_large_cell": 1.7}, "below_conduction_band_in_HSE06_eV": 3.23}, {"transition": "(-1/-2)", "above_valence_band_eV": {"HSE06": 4.89, "PBE0": 5.29, "r2SCAN": 4.3, "r2SCAN_in_the_large_cell": 4.32}, "below_conduction_band_in_HSE06_eV": 0.88}, {"transition": "(-2/-3)", "above_valence_band_eV": {"HSE06": 5.35, "PBE0": 5.74, "r2SCAN": 4.63, "r2SCAN_in_the_large_cell": 4.58}, "below_conduction_band_in_HSE06_eV": 0.43}, {"transition": "(-3/-4)", "above_valence_band_eV": {"HSE06": 5.37, "PBE0": 5.77, "r2SCAN": 4.77, "r2SCAN_in_the_large_cell": 4.77}, "below_conduction_band_in_HSE06_eV": 0.4}], "levels_of_metastable_charges_between": [{"transition": "(+2/+1)", "above_valence_band_eV": {"HSE06": 2.84}, "below_conduction_band_in_HSE06_eV": 2.93}, {"transition": "(+1/0)", "above_valence_band_eV": {"HSE06": 1.18, "r2SCAN": 0.68}, "below_conduction_band_in_HSE06_eV": 4.6}], "parts_alone": {"P_Si": {"stable_charges_in_HSE06": [1, -1, -3], "charge_transition_levels": [{"transition": "(+1/-1)", "above_valence_band_eV": {"HSE06": 4.02, "PBE0": 4.4, "r2SCAN": 3.34, "r2SCAN_in_the_large_cell": 3.34}, "below_conduction_band_in_HSE06_eV": 1.76}, {"transition": "(-1/-3)", "above_valence_band_eV": {"HSE06": 4.99, "PBE0": 5.38, "r2SCAN": 4.32, "r2SCAN_in_the_large_cell": 4.34}, "below_conduction_band_in_HSE06_eV": 0.79}], "levels_of_metastable_charges_between": [{"transition": "(+1/0)", "above_valence_band_eV": {"HSE06": 4.73, "r2SCAN": 4.01}, "below_conduction_band_in_HSE06_eV": 1.05}, {"transition": "(0/-1)", "above_valence_band_eV": {"HSE06": 3.31, "r2SCAN": 2.67}, "below_conduction_band_in_HSE06_eV": 2.47}, {"transition": "(-1/-2)", "above_valence_band_eV": {"HSE06": 5.28, "PBE0": 5.67, "r2SCAN": 4.54, "r2SCAN_in_the_large_cell": 4.56}, "below_conduction_band_in_HSE06_eV": 0.49}, {"transition": "(-2/-3)", "above_valence_band_eV": {"HSE06": 4.7, "PBE0": 5.08, "r2SCAN": 4.1, "r2SCAN_in_the_large_cell": 4.12}, "below_conduction_band_in_HSE06_eV": 1.08}]}, "Si_N": {"stable_charges_in_HSE06": [2, 1, -1], "charge_transition_levels": [{"transition": "(+2/+1)", "above_valence_band_eV": {"HSE06": 0.22, "PBE0": 0.59, "r2SCAN": -0.24, "r2SCAN_in_the_large_cell": -0.23}, "below_conduction_band_in_HSE06_eV": 5.55}, {"transition": "(+1/-1)", "above_valence_band_eV": {"HSE06": 3.23, "PBE0": 3.62, "r2SCAN": 2.57, "r2SCAN_in_the_large_cell": 2.58}, "below_conduction_band_in_HSE06_eV": 2.54}], "levels_of_metastable_charges_between": [{"transition": "(+1/0)", "above_valence_band_eV": {"HSE06": 3.68, "PBE0": 4.06, "r2SCAN": 2.96, "r2SCAN_in_the_large_cell": 2.99}, "below_conduction_band_in_HSE06_eV": 2.1}, {"transition": "(0/-1)", "above_valence_band_eV": {"HSE06": 2.79, "PBE0": 3.18, "r2SCAN": 2.18, "r2SCAN_in_the_large_cell": 2.16}, "below_conduction_band_in_HSE06_eV": 2.99}]}}, "states": [{"method": "HSE06", "charge": 4, "stable_for_fermi_levels_eV": null, "net_spin_μB": 0, "structure": "One P lies between the sites, with 2 N at 1.69 to 1.97 Å and 1 Si at 2.24 Å. A 3-fold site of N is empty, 1.92 Å from the P. Of the host's other atoms, these have drawn together: N–Si from 3.11 to 1.89 Å, Si–Si from 3.00 to 2.50 Å, Si–Si from 3.00 to 2.48 Å and Si–N from 3.11 to 1.84 Å. Of the host's other atoms, these have drawn apart: N–Si from 1.73 to 2.74 Å.", "energy_eV": {"HSE06": -367.297}, "of_which_Kumagai_Oba_correction_eV": 3.495}, {"method": "HSE06", "charge": 3, "stable_for_fermi_levels_eV": null, "net_spin_μB": 1, "structure": "One Si lies 0.62 Å from a 3-fold site of N, with 1 N at 1.86 Å, 1 P at 2.16 Å and 2 Si at 2.28 Å. One P lies 0.35 Å from a 4-fold site of Si, with 3 N at 1.64 to 1.65 Å and 1 Si at 2.16 Å. Those two atoms are 2.16 Å apart. Its largest moments, in μB, are 0.32 on Si, 0.10 on Si and 0.10 on Si.", "energy_eV": {"HSE06": -368.043}, "of_which_Kumagai_Oba_correction_eV": 2.104}, {"method": "HSE06", "charge": 2, "stable_for_fermi_levels_eV": [0.0, 2.01], "net_spin_μB": 0, "structure": "One Si lies 0.56 Å from a 3-fold site of N, with 1 N at 1.91 Å, 1 P at 2.14 Å and 2 Si at 2.19 Å. One P lies 0.33 Å from a 4-fold site of Si, with 3 N at 1.64 to 1.66 Å and 1 Si at 2.14 Å. Those two atoms are 2.14 Å apart.", "energy_eV": {"HSE06": -368.412}, "of_which_Kumagai_Oba_correction_eV": 0.998, "nearest_atoms": ["Si -0.94 -0.44 0.26", "P 0.94 0.44 -0.26", "N 1.59 -0.09 -1.67", "N 0.66 2.06 -0.31", "N 1.72 -0.03 1.13", "N -0.91 -0.42 2.17", "Si -1.11 -2.55 -0.28", "Si -2.65 0.83 -0.28"], "next_state_found": {"method": "HSE06", "higher_by_eV": {"HSE06": 0.12}, "net_spin_μB": 0, "structure": "One P lies between the sites, with 3 Si at 2.22 to 2.76 Å and 4 N at 2.55 to 2.67 Å. One Si lies between the sites, with 4 N at 1.67 to 1.85 Å and 1 Si at 2.47 Å. A 3-fold site of N is empty, 1.11 Å from the P and 2.73 Å from the Si. A 4-fold site of Si is empty, 1.84 Å from the P and 1.00 Å from the Si. The two empty sites are 1.73 Å apart. Those two atoms are 2.76 Å apart."}}, {"method": "HSE06", "charge": 1, "stable_for_fermi_levels_eV": null, "net_spin_μB": 1, "structure": "One P lies between the sites, with 1 N at 1.71 Å and 2 Si at 2.14 to 2.24 Å. A 3-fold site of N is empty, 1.60 Å from the P. Of the host's other atoms, these have drawn together: Si–Si from 3.05 to 2.55 Å. Of the host's other atoms, these have drawn apart: N–Si from 1.74 to 2.65 Å. Its largest moments, in μB, are 0.24 on P, 0.20 on N, 0.17 on Si and 0.15 on Si.", "energy_eV": {"HSE06": -365.568}, "of_which_Kumagai_Oba_correction_eV": 0.281}, {"method": "HSE06", "charge": 0, "stable_for_fermi_levels_eV": [2.01, 2.54], "net_spin_μB": 0, "structure": "One P lies between the sites, with 1 N at 1.75 Å and 2 Si at 2.08 to 2.23 Å. A 3-fold site of N is empty, 1.68 Å from the P. Of the host's other atoms, these have drawn together: Si–Si from 3.05 to 2.40 Å. Of the host's other atoms, these have drawn apart: N–Si from 1.74 to 2.74 Å.", "energy_eV": {"HSE06": -364.388}, "of_which_Kumagai_Oba_correction_eV": 0, "nearest_atoms": ["P 0.68 -0.32 0.38", "Si -0.73 -1.05 -0.96", "N 0.53 -1.77 1.36", "Si -0.79 1.11 -2.00", "Si -0.63 1.24 1.29"]}, {"method": "HSE06", "charge": -1, "stable_for_fermi_levels_eV": [2.54, 4.89], "net_spin_μB": 1, "structure": "One P lies between the sites, with 3 Si at 2.10 to 2.20 Å and 1 N at 2.71 Å. A 3-fold site of N is empty, 1.14 Å from the P. Its largest moments, in μB, are 0.25 on Si, 0.19 on P and 0.10 on Si.", "energy_eV": {"HSE06": -361.843}, "of_which_Kumagai_Oba_correction_eV": 0.126, "nearest_atoms": ["P 0.56 -0.05 0.07", "Si -0.57 0.91 -1.55", "Si -0.51 1.07 1.51", "Si -0.39 -1.90 -0.11"], "next_state_found": {"method": "HSE06", "higher_by_eV": {"HSE06": 1.26}, "net_spin_μB": 1, "structure": "One P lies between the sites, with 1 N at 1.80 Å and 2 Si at 2.07 to 2.17 Å. A 3-fold site of N is empty, 1.61 Å from the P. Of the host's other atoms, these have drawn together: Si–Si from 3.05 to 2.42 Å. Of the host's other atoms, these have drawn apart: N–Si from 1.74 to 2.75 Å. Its largest moments, in μB, are 0.17 on Si, 0.15 on P, 0.15 on Si and 0.15 on Si."}}, {"method": "HSE06", "charge": -2, "stable_for_fermi_levels_eV": [4.89, 5.35], "net_spin_μB": 0, "structure": "One P lies between the sites, with 4 Si at 2.14 to 2.32 Å and 2 N at 2.65 Å. A 3-fold site of N is empty, 1.32 Å from the P.", "energy_eV": {"HSE06": -356.951}, "of_which_Kumagai_Oba_correction_eV": 0.666, "nearest_atoms": ["P 0.65 0.10 0.00", "Si -0.66 -1.82 0.00", "Si -0.58 0.92 -1.54", "Si -0.58 0.93 1.55", "Si 1.47 2.24 0.00"], "next_state_found": {"method": "HSE06", "higher_by_eV": {"HSE06": 0.46}, "net_spin_μB": 2, "structure": "One P lies between the sites, with 4 Si at 2.12 to 2.43 Å and 1 N at 2.66 Å. A 3-fold site of N is empty, 1.37 Å from the P. Its largest moments, in μB, are 0.39 on P, 0.38 on Si and 0.32 on Si."}}, {"method": "HSE06", "charge": -3, "stable_for_fermi_levels_eV": [5.35, 5.37], "net_spin_μB": 1, "structure": "One P lies between the sites, with 4 Si at 2.19 to 2.63 Å and 2 N at 2.73 to 2.75 Å. A 3-fold site of N is empty, 1.83 Å from the P. Of the host's other atoms, these have drawn together: Si–Si from 3.05 to 2.53 Å. Its largest moments, in μB, are 0.25 on P, 0.18 on Si and 0.13 on Si.", "energy_eV": {"HSE06": -351.605}, "of_which_Kumagai_Oba_correction_eV": 1.606, "nearest_atoms": ["P 0.90 -0.07 0.17", "Si -0.87 0.80 -1.35", "Si -0.69 -1.49 -0.30", "Si -0.78 1.03 1.16"], "next_state_found": {"method": "HSE06", "higher_by_eV": {"HSE06": 0.11}, "net_spin_μB": 1, "structure": "One P lies between the sites, with 4 Si at 2.19 to 2.82 Å and 3 N at 2.66 to 2.82 Å. A 3-fold site of N is empty, 1.92 Å from the P. Of the host's other atoms, these have drawn together: Si–Si from 3.05 to 2.52 Å. Its largest moments, in μB, are 0.22 on Si, 0.18 on P and 0.18 on Si."}}, {"method": "HSE06", "charge": -4, "stable_for_fermi_levels_eV": [5.37, 5.78], "net_spin_μB": 0, "structure": "One P lies between the sites, with 4 Si at 2.27 to 2.62 Å and 3 N at 2.75 to 2.82 Å. A 3-fold site of N is empty, 2.01 Å from the P. Of the host's other atoms, these have drawn together: Si–Si from 2.91 to 2.37 Å and Si–Si from 3.05 to 2.49 Å.", "energy_eV": {"HSE06": -346.233}, "of_which_Kumagai_Oba_correction_eV": 2.93, "nearest_atoms": ["P 0.98 -0.04 0.20", "Si -1.00 0.82 -1.28", "Si -0.70 -1.46 -0.34", "Si -0.88 1.06 1.07", "Si 1.12 2.30 -0.18"]}, {"method": "HSE06", "charge": -5, "stable_for_fermi_levels_eV": null, "net_spin_μB": 1, "structure": "One P lies between the sites, with 3 Si at 2.21 to 2.33 Å and 2 N at 2.77 to 2.82 Å. A 3-fold site of N is empty, 2.11 Å from the P. Of the host's other atoms, these have drawn together: Si–Si from 2.91 to 2.42 Å, Si–Si from 3.05 to 2.33 Å and Si–N from 3.11 to 1.89 Å. Of the host's other atoms, these have drawn apart: N–Si from 1.74 to 2.60 Å. Its largest moments, in μB, are 0.18 on P, 0.18 on Si and 0.15 on Si.", "energy_eV": {"HSE06": -340.164}, "of_which_Kumagai_Oba_correction_eV": 4.505}, {"method": "HSE06", "charge": -6, "stable_for_fermi_levels_eV": null, "net_spin_μB": 0, "structure": "One P lies between the sites, with 4 Si at 2.30 to 2.81 Å and 4 N at 2.76 to 2.96 Å. A 3-fold site of N is empty, 2.25 Å from the P. Of the host's other atoms, these have drawn together: Si–Si from 2.91 to 2.41 Å, Si–Si from 3.05 to 2.32 Å, Si–N from 3.11 to 1.86 Å and Si–Si from 3.05 to 2.44 Å. Of the host's other atoms, these have drawn apart: N–Si from 1.74 to 2.54 Å.", "energy_eV": {"HSE06": -333.699}, "of_which_Kumagai_Oba_correction_eV": 6.543}], "search": {"charges_tried": [-6, -5, -4, -3, -2, -1, 0, 1, 2, 3, 4], "r2SCAN_relaxations_in_the_small_cell": 593, "r2SCAN_relaxations_in_the_main_cell": 80, "HSE06_relaxations": 43}, "host_crystal": {"lattice": "relaxed in r²SCAN", "primitive_cell_Å": ["0.0000 0.0000 -2.9056", "3.8027 -6.5865 0.0000", "-7.6055 0.0000 0.0000"], "atoms_Å": ["Si -4.0126 -3.9121 -2.1792", "Si 0.2099 -2.6744 -0.7264", "Si 1.3817 -5.4311 -0.7264", "Si -5.1844 -1.1554 -2.1792", "Si -2.2112 -1.5190 -2.1792", "Si -1.5916 -5.0676 -0.7264", "N -3.8027 -2.1955 -2.1792", "N 0.0000 -4.3910 -0.7264", "N -2.4278 -4.6168 -2.1792", "N -1.3750 -1.9697 -0.7264", "N -4.8211 -4.4109 -0.7264", "N 1.0184 -2.1756 -2.1792", "N 1.4094 -6.3806 -2.1792", "N -5.2121 -0.2059 -0.7264"], "static_permittivity_in_r2SCAN_xx_yy_zz": [7.7, 7.7, 7.7], "supercells": {"small": {"atoms": 84, "nearest_image_Å": 9.6}, "main": {"atoms": 168, "nearest_image_Å": 13.2, "matrix": [[0, 2, 1], [0, 1, -1], [-4, -1, 0]], "k_point": [0.105, -0.188, -0.292]}, "large": {"atoms": 336, "nearest_image_Å": 16.3}}}, "notes_on_the_results": {"notes_with_values_in_HSE06_unless_they_name_another_method": ["P_Si–Si_N(+2) is metastable: in r²SCAN the same atoms are 2.26 eV lower as another defect, which isn't counted and wasn't itself searched. There: One P lies 0.57 Å from a 3-fold site of N, with 1 N at 1.85 Å and 3 Si at 2.19 Å.", "P_Si–Si_N(+2) has more of the host's atoms off their sites than at 0, so its further carriers may be held by the rearranged host as much as by the defect.", "P_Si–Si_N(0) is metastable: in r²SCAN the same atoms are 3.15 eV lower as another defect, which isn't counted and wasn't itself searched. There: One P lies 0.75 Å from a 3-fold site of N, with 3 Si at 2.09 to 2.11 Å.", "P_Si–Si_N(0) is metastable: in HSE06 the same atoms are 3.08 eV lower as another defect, which isn't counted and wasn't itself searched. There: One P lies 0.75 Å from a 3-fold site of N, with 3 Si at 2.09 to 2.11 Å.", "P_Si–Si_N(-1) is metastable: in r²SCAN the same atoms are 0.33 eV lower as another defect, which isn't counted and wasn't itself searched. There: One P lies 0.92 Å from a 3-fold site of N, with 4 Si at 2.11 to 2.57 Å. Its largest moments, in μB, are 0.25 on Si, 0.15 on Si and 0.14 on P.", "P_Si–Si_N(-1) is metastable: in HSE06 the same atoms are 0.32 eV lower as another defect, which isn't counted and wasn't itself searched. There: One P lies 0.91 Å from a 3-fold site of N, with 4 Si at 2.11 to 2.56 Å. Its largest moments, in μB, are 0.24 on Si, 0.15 on P and 0.14 on Si.", "P_Si–Si_N(-2) is metastable: in r²SCAN the same atoms are 0.30 eV lower as another defect, which isn't counted and wasn't itself searched. There: One Si lies between the sites, with 2 N at 1.82 to 1.87 Å and 1 P at 2.21 Å. One P lies 0.46 Å from a 3-fold site of N, with 3 Si at 2.09 to 2.21 Å and 1 N at 2.60 Å. A 4-fold site of Si is empty, 1.62 Å from the Si and 1.48 Å from the P. Those two atoms are 2.21 Å apart.", "P_Si–Si_N(-3) has more electrons than such parts usually hold, near the conduction band, so some may be the host's own.", "P_Si–Si_N(-4) has more electrons than such parts usually hold, near the conduction band, so some may be the host's own.", "P_Si–Si_N(-4) has a charge correction of 2.9 eV, so its energy is less sure.", "In r²SCAN, at some Fermi levels, the atoms of P_Si–Si_N are lower as another defect of charge +2, which isn't counted. There: One P lies 0.57 Å from a 3-fold site of N, with 1 N at 1.85 Å and 3 Si at 2.19 Å.", "P_Si–Si_N(-4) has a state in which atoms of the host have left their sites, which isn't counted, whether the host or a guest holds the further electrons. It would lie under the more positive charges for a Fermi level above 5.19 eV. The state that is given lies 0.34 eV above it.", "P_Si(-3) has more electrons than such parts usually hold, near the conduction band, so some may be the host's own.", "As the cell gives it, Si_N would also take the charge -3 within 0.3 eV of the conduction band. That isn't counted, as those electrons may be the host's own, and so may those of any level as near to that band.", "Si_N(-5) has a state in which atoms of the host have left their sites to take the further electrons, which isn't counted. It would lie under the more positive charges for a Fermi level above 5.75 eV.", "Si_N(+3) has a state in which atoms of the host have joined or left their sites to take the further holes, which isn't counted. It would lie under the less positive charges for a Fermi level below 0.23 eV."]}, "run_times": ["search of many r²SCAN relaxations, four at a time, in the small cell, 15 runs (84 atoms): 491 to 1,109 s each on 16 vCPUs (AMD EPYC, Intel Xeon).", "r²SCAN relaxation, in the main cell, 81 runs: 43 to 313 s each on 8 vCPUs (AMD EPYC, Intel Xeon).", "HSE06 band edges, in the primitive cell (14 atoms): 13 s on 32 vCPUs (AMD EPYC).", "r²SCAN band edges, in the primitive cell, 2 runs (14 atoms): 4 to 16 s each on 32 vCPUs (AMD EPYC).", "HSE06 relaxation, in the main cell, 44 runs: 5 to 28 s each on one H100.", "r²SCAN relaxation, in the large cell: 35 s on 32 vCPUs (AMD EPYC).", "r²SCAN relaxation, in the large cell, 6 runs: 5 to 9 s each on one H100.", "PBE0 relaxation, in the main cell, 7 runs: 5 to 7 s each on one H100.", "PBE0 band edges, in the primitive cell (14 atoms): 11 s on 32 vCPUs (AMD EPYC)."]}